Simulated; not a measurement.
{"formula": "Na2CuMgCl5", "space_group": "Cmc2_1", "property": "relaxed structure and formation energy", "method": {"name": "r²SCAN", "program": "dft", "known_error": "On oxides and halides in our tests, it missed measured formation enthalpies by 0.07 eV per atom and volumes by 1% on average. Its competing phases and elements may have used any of our builds. Put on one zero, their energies agreed within 0.13 meV per atom in nine of ten, but about one magnetic run in fifty ended in another state."}, "notes": ["A learned potential took the relaxation's first steps, and DFT finished it. No distortion of lower symmetry was looked for, except any that an order of spins or orbitals brings, so the crystal may be unstable against one.", "The hull is built from a list of measured and predicted phases of these elements, in the same method. Most of those were relaxed by a learned potential and then loosely by DFT, which in a few left the potential's cell as it was.", "In our tests the cohesive energies of 22 transition metals missed by 0.4 eV per atom on average, and a compound carries its elements' errors in proportion.", "A label such as Na1 counts that element's sites, in the structure's order.", "The formation energy is relative to bcc Na, fcc Cu, hcp Mg and Cl₂ molecules.", "Our list of phases has no other structure of this formula, so none was compared.", "r²SCAN binds monovalent Cu in halides too weakly against divalent Cu and the metal, by 0.3 to 0.5 eV for each Cu atom in our tests against measurement. So it makes the real CuCl, CuBr and CuI unstable, and halides with less Cu too stable.", "r²SCAN puts Cu's and Ag's filled d levels too high, so such a compound's gap is typically 1 to 2 eV too narrow, and can close."], "values": {"formation_energy_eV_per_atom": -1.753, "energy_above_hull_meV_per_atom": 38, "cohesive_energy_eV_per_atom": 3.34, "band_gap_eV": 2.58, "gap_is_direct": true, "least_direct_gap_eV": 2.58, "density_g_per_cm3": 2.67, "volume_Å3_per_atom": 21.49, "magnetic_order": "none", "dimensions_of_bonding": 3, "is_polar": true, "nearest_neighbours_Å": {"Cu–Cl": 2.22, "Mg–Cl": 2.46, "Na–Cl": 2.78}, "neighbours": {"Na1": "6 Cl at 2.78 to 3.07 Å", "Na2": "7 Cl at 2.84 to 3.18 Å [1 more Cl at 3.75 Å]", "Cu": "4 Cl (1 at 2.22, 2 at 2.31 and 1 at 2.52 Å) [CuCl₄, with angles of 93, 105, 109 and 123°]", "Mg": "6 Cl (1 at 2.46, 1 at 2.51 and 4 at 2.54 Å) [MgCl₆ octahedron, angles 85 to 95°]", "Cl1": "2 Cu at 2.31 Å, 1 Mg at 2.51 Å and 1 Na at 2.93 Å", "Cl2": "2 Mg at 2.54 Å (95° apart) and 3 Na (1 at 3.07 and 2 at 3.18 Å)", "Cl3": "1 Cu at 2.52 Å, 2 Mg at 2.54 Å and 1 Na at 2.87 Å", "Cl4": "1 Mg at 2.46 Å and 4 Na (2 at 2.78 and 2 at 2.96 Å)", "Cl5": "1 Cu at 2.22 Å and 4 Na (2 at 2.79 and 2 at 2.84 Å)"}, "shortest_distances_of_other_pairs_Å": {"Cu–Mg": 3.47, "Na–Na": 3.75, "Cu–Cu": 3.75, "Mg–Mg": 3.75, "Na–Cu": 3.78, "Na–Mg": 4.0}, "lowest_mixture_of_other_formulas": [{"formula": "Na6MgCl8", "space_group": "Fm-3m", "share_of_atoms": 0.556, "formation_energy_eV_per_atom": -2.116, "structure_is_from": "the Materials Project"}, {"formula": "MgCl2", "space_group": "R-3m", "share_of_atoms": 0.222, "formation_energy_eV_per_atom": -2.164, "structure_is_from": "the Materials Project"}, {"formula": "Cu3Cl4", "space_group": "I-42m", "share_of_atoms": 0.194, "formation_energy_eV_per_atom": -0.693, "structure_is_from": "OQMD"}, {"formula": "Cu", "share_of_atoms": 0.028}], "energy_above_that_mixture_meV_per_atom": 38}, "structure": {"cell": {"a": 3.748, "b": 16.403, "c": 12.587}, "sites": [["Na", "4a", 0, 0.0885, 0], ["Na", "4a", 0, 0.1259, 0.3345], ["Cu", "4a", 0, 0.4434, 0.2277], ["Mg", "4a", 0, 0.2174, 0.629], ["Cl", "4a", 0, 0.0642, 0.6212], ["Cl", "4a", 0, 0.2758, 0.9929], ["Cl", "4a", 0, 0.2923, 0.2644], ["Cl", "4a", 0, 0.3661, 0.6524], ["Cl", "4a", 0, 0.4976, 0.8866]], "relaxed_in": "r²SCAN", "before_relaxation": {"source": "a calculated one from the Alexandria database", "space_group": "Cmc2_1", "cell": {"a": 3.786, "b": 16.643, "c": 12.767}, "sites": [["Na", "4a", 0, 0.088, 0], ["Na", "4a", 0, 0.126, 0.3315], ["Cu", "4a", 0, 0.4449, 0.2276], ["Mg", "4a", 0, 0.2174, 0.6286], ["Cl", "4a", 0, 0.0649, 0.6235], ["Cl", "4a", 0, 0.2765, 0.9941], ["Cl", "4a", 0, 0.2914, 0.2627], ["Cl", "4a", 0, 0.3652, 0.6502], ["Cl", "4a", 0, 0.4973, 0.8854]]}}, "notes_on_the_results": {"notes": ["Through its 6 Cl, Na1 shares edges with 4 Na and 2 Mg, and corners with 6 Na (Na–Cl–Na 122 to 161°), 4 Cu and 1 Mg. Through its 7 Cl, Na2 shares faces with 2 Na, edges with 2 Na and 3 Mg, and corners with 6 Na, 3 Cu and 2 Mg. Through its 4 Cl, Cu shares edges with 2 Mg, and corners with 7 Na and 2 Cu (Cu–Cl–Cu 109°). Through its 6 Cl, Mg shares edges with 5 Na, 2 Cu and 2 Mg, and corners with 3 Na.", "No moments survive from a start with parallel spins.", "The band gap is direct, at Γ."]}, "run_times": {"relaxation_and_ground_state": ["The learned potential PET-MAD, first guess at the structure, which DFT may not use (18 atoms): 9 s on 4 vCPUs (AMD EPYC).", "r²SCAN single point, 2 runs (18 atoms): 30 s (24 k-points, spin-polarised) and 46 s (120 k-points) on 4 vCPUs (Intel Xeon).", "r²SCAN relaxation (18 atoms, 24 k-points, 6 steps): 30 s on 4 vCPUs (Intel Xeon).", "r²SCAN single point with band energies (18 atoms, 24 k-points, bands at 44 k-points): 10 s on 16 vCPUs (Intel Xeon).", "r²SCAN single point with band energies (18 atoms, 24 k-points, bands at 4 k-points): 24 s on 4 vCPUs (Intel Xeon).", "Together these used 12 vCPU-minutes."]}}